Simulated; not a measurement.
{"material": "amorphous SiO₂/largely crystalline HfO₂ with an oxide layer of 75% Tb and 25% Mg", "family": "dipole layers between amorphous silica and largely crystalline hafnia", "design": {"dopant": "Tb", "codopant": "Mg", "share": 25}, "added_cations_1e14_per_cm2": {"Mg": 1.81, "Tb": 5.44}, "method": "Learned potentials made this structure. NEP89 quenched the two films, and PET-MAD relaxed them, and then, with every mass set to 25 u, melted the middle of the stack at 5000 K, held it at 3200 K for 4.5 ps, cooled it to 1400 K in 9 ps and then to 100 K, and relaxed it. r²SCAN in our DFT code at 500 eV (PAW, Γ point, dipole correction) then relaxed it for up to 12 steps, towards 0.12 eV/Å. Atoms tagged 0 stayed where the potentials put them, and those tagged 2 moved as one body. The undoped stacks' and crystalline oxides' values were calculated beforehand in our DFT code, with the same PAW files. A threshold shift is the vacuum step of a blank, which is the same stack with a layer of HfO₂, less this stack's. The learned potential is poor for open 4f shells, so it melted Y in place of Tb, and only the DFT relaxation tells the two apart. There Tb is trivalent, with its 4f electrons held in the core, so their levels are left out of the gap.", "check_against_measurements": "This method missed its check: for six elements, differences between mean shifts were 0.32 V off, where 0.25 was allowed and predicting no change gives 0.44. That supports a large change's direction, and not its size. The other quantities are unchecked. No measured shift was compared for Tb.", "limits": "There is no silicon channel, gate metal or fixed charge, and the layer was put at the interface by hand. The potentials have no explicit long-range electrostatics. PET-MAD's energies favour large dipoles more than r²SCAN's do, so it probably exaggerates differences between layers. The slab's free faces can set its gap. The melt's height is fixed by an assumed volume for each oxide, which the added thickness mostly repeats.", "note": "This is one small glass. Its step scatters from glass to glass by 0.6 to 1.2 V, depending on the layer, so only the mean of many is a prediction. A state's shares are as our DFT code divides it among the atoms, and another division would give other shares.", "caution": "Some of these results are doubtful; see the notes after them.", "zero_of_the_shifts": "The blank only adds HfO₂ to HfO₂, which should shift nothing, yet its vacuum step lies 0.26 ± 0.05 V from that of the stack with no layer, for an unknown cause. So the zero of these shifts is unsure by about that much, and those from the blank were mostly more negative than the measured ones.", "threshold_shift_of_all_cells_V": {"mean": -0.389, "standard_error": 0.071, "cells": 128, "mean_from_the_stack_with_no_layer": -0.124}, "r2SCAN": {"vacuum_step_hafnia_less_silica_eV": -1.649, "slab_gap_eV": 3.77, "highest_filled_state_shares": {"Si": 0.0, "O": 0.91, "Hf": 0.01, "Mg": 0.0, "Tb": 0.08}, "lowest_empty_state_shares": {"Si": 0.0, "O": 0.39, "Hf": 0.61, "Mg": 0.0, "Tb": 0.0}, "threshold_shift_V": 0.169, "largest_force_left_eV_per_angstrom": 0.113, "dopants": {"Mg": {"effective_coordination_number": 4.16, "oxygen_bond_angstrom": 1.975, "share_of_its_oxygens_on_Si": 0.71, "share_of_its_oxygens_on_Hf": 0.43}, "Tb": {"effective_coordination_number": 5.06, "oxygen_bond_angstrom": 2.243, "share_of_its_oxygens_on_Si": 0.26, "share_of_its_oxygens_on_Hf": 0.78}}, "Si_O_Si_bridges": 42, "oxygens_on_one_Si": 12, "O_O_bonds": 0}, "structure_from_the_learned_potentials": {"cell_angstrom": [10.5, 10.5, 29.0], "elements": "Si O Si O O O O O O Si O O Si O O O Si O O O Si O O O Si O O O O O Si O Si Si Si Si Si Si O O O O O Si Si O O O Si O O Si O Si Si O O Si O Si O O O O Si O O O O O Si O O Hf O O O O O O O O Hf Hf O Hf O O Hf O O O O O O O O O Hf Hf Hf Hf Hf Hf Hf O Hf O O O O O Hf Hf Hf Hf O O O Hf O O O Hf O O O Hf O O O O O Hf Hf O O O O Hf O Hf O O O Mg O O O O Tb O O Tb Tb O O Tb Mg Tb Tb O O", "tags": "0010100110000100011111110000010100001110001101101101011001100100011011102112212211121121212121122212121112211112112122112222112222121221121212211111111111111111111", "positions_angstrom": [[4.132, 8.754, 5.966], [2.688, 8.373, 5.265], [7.389, 0.028, 16.18], [7.721, 10.191, 6.328], [6.564, 9.143, 16.195], [3.812, 10.216, 6.574], [1.936, 1.716, 6.085], [4.134, 2.773, 10.211], [4.691, 9.348, 11.793], [5.612, 3.394, 6.678], [0.353, 2.418, 8.175], [10.269, 0.332, 6.681], [8.254, 7.881, 8.502], [9.508, 2.858, 10.351], [8.756, 3.938, 7.937], [3.432, 5.638, 8.385], [9.342, 2.672, 8.768], [1.601, 2.637, 10.389], [0.272, 1.177, 12.109], [6.743, 2.697, 10.579], [4.565, 7.989, 10.959], [5.378, 4.882, 10.667], [9.573, 5.469, 14.116], [1.623, 6.389, 10.259], [0.407, 1.832, 6.636], [3.043, 1.366, 8.354], [9.001, 9.326, 8.485], [4.945, 4.82, 6.255], [0.233, 7.231, 5.586], [7.946, 8.424, 12.416], [9.237, 6.753, 6.025], [3.531, 7.966, 9.722], [8.638, 3.799, 6.31], [2.546, 6.866, 9.01], [3.883, 5.871, 6.83], [1.753, 7.31, 6.112], [1.315, 6.999, 11.737], [6.912, 1.906, 12.002], [3.025, 0.629, 11.041], [9.83, 2.774, 5.809], [2.514, 5.866, 5.934], [5.71, 3.415, 8.283], [5.415, 3.288, 17.925], [0.279, 2.579, 11.311], [7.04, 8.724, 6.108], [5.117, 4.722, 13.526], [0.292, 3.781, 12.401], [8.46, 1.379, 8.29], [5.53, 3.48, 9.892], [1.677, 5.968, 13.088], [4.424, 7.41, 6.854], [7.362, 7.477, 11.27], [5.634, 8.903, 5.304], [5.43, 5.532, 12.175], [0.13, 5.25, 12.967], [9.16, 6.843, 7.648], [8.917, 5.226, 5.597], [2.907, 1.831, 9.909], [8.349, 7.275, 9.992], [3.354, 1.25, 6.786], [6.888, 8.104, 7.63], [10.222, 6.538, 11.955], [7.098, 3.296, 6.013], [4.581, 2.198, 6.274], [8.854, 0.055, 7.44], [3.342, 0.163, 13.528], [5.35, 1.39, 12.389], [1.863, 7.658, 7.732], [6.963, 6.155, 12.174], [6.059, 7.878, 10.393], [4.21, 0.308, 12.162], [8.114, 7.74, 5.362], [9.048, 1.489, 23.681], [6.587, 1.61, 18.456], [2.69, 3.299, 18.013], [6.239, 1.487, 23.731], [9.049, 4.992, 23.679], [7.854, 8.557, 19.904], [1.309, 3.238, 21.92], [3.804, 8.488, 23.682], [3.055, 8.473, 19.977], [2.658, 4.977, 20.049], [1.346, 10.276, 12.967], [10.343, 10.236, 23.308], [6.448, 1.359, 16.258], [4.0, 3.281, 19.531], [3.799, 1.494, 23.677], [0.117, 6.65, 18.039], [7.676, 1.489, 22.208], [7.876, 1.346, 20.069], [3.84, 6.737, 21.722], [10.254, 9.204, 13.558], [9.055, 8.49, 23.682], [7.924, 5.048, 20.047], [2.633, 1.487, 20.018], [3.796, 4.992, 23.683], [6.238, 4.987, 23.732], [3.834, 3.245, 21.722], [6.706, 4.946, 18.326], [5.093, 6.738, 23.308], [6.788, 8.406, 18.082], [2.428, 4.989, 22.206], [9.376, 3.225, 19.62], [9.355, 6.721, 19.639], [3.963, 6.546, 19.593], [6.559, 3.239, 21.919], [10.346, 6.738, 23.304], [5.598, 9.927, 18.681], [0.033, 3.314, 17.913], [1.116, 5.157, 16.19], [10.47, 4.957, 19.849], [9.085, 3.237, 21.725], [1.364, 4.893, 18.202], [10.342, 9.446, 15.669], [7.676, 4.989, 22.208], [3.921, 10.396, 19.625], [9.088, 10.237, 21.724], [0.99, 4.989, 23.729], [7.246, 4.857, 16.292], [9.3, 10.222, 19.532], [0.989, 1.487, 23.735], [6.245, 8.49, 23.734], [6.562, 10.237, 21.916], [5.089, 3.239, 23.306], [5.2, 4.936, 19.803], [7.991, 10.49, 17.778], [6.564, 6.74, 21.921], [5.096, 10.237, 23.306], [1.312, 10.239, 21.92], [3.839, 10.235, 21.725], [10.396, 1.406, 19.72], [9.089, 6.74, 21.722], [5.504, 6.947, 18.329], [2.432, 8.49, 22.208], [2.425, 1.489, 22.209], [2.895, 10.294, 17.845], [5.132, 1.599, 19.836], [1.315, 6.74, 21.914], [2.811, 6.499, 17.938], [10.339, 3.237, 23.308], [0.052, 10.081, 17.663], [7.681, 8.489, 22.209], [0.996, 8.487, 23.731], [10.43, 8.538, 19.86], [7.325, 2.817, 13.273], [8.566, 10.146, 13.066], [4.326, 6.762, 12.009], [1.55, 8.312, 16.004], [8.054, 6.677, 18.031], [9.234, 7.788, 15.545], [1.493, 8.373, 18.284], [1.768, 8.493, 12.002], [4.075, 7.924, 15.197], [2.619, 6.475, 15.283], [1.342, 1.529, 18.099], [7.875, 3.194, 18.301], [8.574, 0.085, 15.102], [6.296, 3.488, 14.935], [9.116, 7.421, 13.584], [3.406, 9.749, 15.64], [9.379, 5.783, 16.288], [1.302, 0.23, 14.966], [7.858, 0.69, 11.755]]}, "structure_after_r2SCAN": {"cell_angstrom": [10.5, 10.5, 29.0], "elements": "Si O Si O O O O O O Si O O Si O O O Si O O O Si O O O Si O O O O O Si O Si Si Si Si Si Si O O O O O Si Si O O O Si O O Si O Si Si O O Si O Si O O O O Si O O O O O Si O O Hf O O O O O O O O Hf Hf O Hf O O Hf O O O O O O O O O Hf Hf Hf Hf Hf Hf Hf O Hf O O O O O Hf Hf Hf Hf O O O Hf O O O Hf O O O Hf O O O O O Hf Hf O O O O Hf O Hf O O O Mg O O O O Tb O O Tb Tb O O Tb Mg Tb Tb O O", "tags": "0010100110000100011111110000010100001110001101101101011001100100011011102112212211121121212121122212121112211112112122112222112222121221121212211111111111111111111", "positions_angstrom": [[4.132, 8.754, 5.966], [2.688, 8.373, 5.265], [7.159, -0.256, 15.863], [7.721, 10.191, 6.328], [6.407, 8.824, 15.821], [3.812, 10.216, 6.574], [1.936, 1.716, 6.085], [4.175, 2.653, 10.228], [4.757, 9.412, 11.694], [5.612, 3.394, 6.678], [0.353, 2.418, 8.175], [10.269, 0.332, 6.681], [8.254, 7.881, 8.502], [9.492, 2.863, 10.345], [8.756, 3.938, 7.937], [3.432, 5.638, 8.385], [9.342, 2.672, 8.768], [1.6, 2.618, 10.359], [0.205, 1.123, 12.031], [6.701, 2.904, 10.675], [4.498, 8.033, 10.918], [5.123, 4.952, 10.536], [9.325, 5.356, 13.814], [1.648, 6.335, 10.243], [0.407, 1.832, 6.636], [3.043, 1.366, 8.354], [9.001, 9.326, 8.485], [4.945, 4.82, 6.255], [0.233, 7.231, 5.586], [7.776, 8.377, 12.293], [9.237, 6.753, 6.025], [3.449, 8.038, 9.701], [8.638, 3.799, 6.31], [2.546, 6.866, 9.01], [3.883, 5.871, 6.83], [1.753, 7.31, 6.112], [1.301, 6.965, 11.698], [6.854, 1.929, 11.972], [2.96, 0.609, 11.072], [9.83, 2.774, 5.809], [2.514, 5.866, 5.934], [5.71, 3.415, 8.283], [5.044, 2.972, 17.552], [0.275, 2.54, 11.271], [7.04, 8.724, 6.108], [4.891, 4.607, 13.33], [0.346, 3.721, 12.363], [8.46, 1.379, 8.29], [5.463, 3.526, 9.875], [1.581, 5.919, 13.032], [4.424, 7.41, 6.854], [7.218, 7.399, 11.168], [5.634, 8.903, 5.304], [5.253, 5.525, 12.068], [0.042, 5.2, 12.83], [9.16, 6.843, 7.648], [8.917, 5.226, 5.597], [2.899, 1.796, 9.908], [8.278, 7.217, 9.958], [3.354, 1.25, 6.786], [6.888, 8.104, 7.63], [10.196, 6.51, 11.818], [7.098, 3.296, 6.013], [4.581, 2.198, 6.274], [8.854, 0.055, 7.44], [3.309, 0.049, 13.509], [5.278, 1.443, 12.455], [1.863, 7.658, 7.732], [6.815, 6.076, 12.064], [5.944, 7.801, 10.272], [4.182, 0.31, 12.164], [8.114, 7.74, 5.362], [8.664, 1.174, 23.343], [6.23, 1.307, 18.104], [2.332, 3.003, 17.653], [5.855, 1.172, 23.393], [8.665, 4.677, 23.34], [7.469, 8.273, 19.555], [0.925, 2.923, 21.581], [3.42, 8.173, 23.344], [2.714, 8.152, 19.659], [2.286, 4.662, 19.715], [1.292, 10.231, 12.891], [9.959, 9.921, 22.969], [6.11, 1.0, 15.922], [3.62, 2.952, 19.183], [3.415, 1.179, 23.339], [-0.216, 6.344, 17.749], [7.292, 1.174, 21.87], [7.504, 1.047, 19.737], [3.456, 6.422, 21.384], [10.155, 9.127, 13.31], [8.671, 8.175, 23.343], [7.546, 4.748, 19.715], [2.275, 1.189, 19.677], [3.412, 4.677, 23.344], [5.854, 4.672, 23.394], [3.45, 2.93, 21.384], [6.335, 4.658, 18.008], [4.709, 6.424, 22.97], [6.449, 8.098, 17.714], [2.044, 4.675, 21.868], [9.002, 2.918, 19.283], [8.992, 6.421, 19.314], [3.614, 6.222, 19.277], [6.175, 2.924, 21.58], [9.962, 6.424, 22.965], [5.182, 9.616, 18.217], [-0.357, 3.046, 17.572], [0.782, 4.885, 15.891], [10.092, 4.648, 19.545], [8.701, 2.922, 21.386], [0.989, 4.58, 17.884], [10.163, 9.23, 15.393], [7.292, 4.674, 21.869], [3.58, 10.096, 19.307], [8.704, 9.922, 21.386], [0.606, 4.674, 23.391], [6.861, 4.607, 16.009], [8.946, 9.925, 19.217], [0.605, 1.173, 23.397], [5.861, 8.175, 23.395], [6.178, 9.923, 21.577], [4.704, 2.924, 22.967], [4.821, 4.591, 19.469], [7.657, 10.22, 17.485], [6.18, 6.425, 21.583], [4.712, 9.922, 22.968], [0.928, 9.924, 21.581], [3.455, 9.92, 21.386], [10.035, 1.116, 19.366], [8.705, 6.425, 21.383], [5.182, 6.645, 18.085], [2.047, 8.175, 21.87], [2.041, 1.174, 21.87], [2.516, 10.004, 17.596], [4.782, 1.284, 19.489], [0.931, 6.426, 21.575], [2.487, 6.174, 17.611], [9.955, 2.922, 22.97], [-0.302, 9.77, 17.391], [7.297, 8.174, 21.871], [0.612, 8.172, 23.392], [10.057, 8.229, 19.566], [7.344, 2.716, 13.293], [8.491, 10.101, 12.803], [4.228, 6.832, 11.996], [1.375, 8.101, 15.714], [7.71, 6.388, 17.7], [9.067, 7.58, 15.304], [1.151, 8.075, 17.996], [1.792, 8.444, 11.98], [4.006, 7.617, 15.32], [2.475, 6.217, 15.208], [0.969, 1.227, 17.693], [7.503, 2.891, 17.963], [8.396, -0.102, 14.859], [5.904, 3.201, 14.721], [8.956, 7.314, 13.362], [3.357, 9.508, 15.554], [9.048, 5.497, 15.97], [1.159, 0.113, 14.881], [7.689, 0.676, 11.558]]}, "notes_on_the_results": {"known_limit": "Where our DFT code holds a lanthanide's 4f shell in the core, it uses pslibrary's PAW files with an added f projector. That projector was set by agreement with VASP, so a repeat in VASP isn't wholly independent. "}, "run_times": ["melt and quench of 2 cells with the learned potential PET-MAD, 64 runs (163 atoms): 2,876 to 5,284 s each on 4 vCPUs (AMD EPYC, Intel Xeon).", "r²SCAN relaxation in our DFT code, 128 runs (163 atoms): 132 to 1,214 s each on 16 vCPUs (AMD EPYC, Intel Xeon).", "HSE06 single point in our DFT code, 4 runs (163 atoms): 536 to 1,090 s each on 16 vCPUs (AMD EPYC, Intel Xeon)."]}